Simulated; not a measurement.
{"formula": "C10H17AuCuN6O", "space_group": "P-1", "property": "magnetic ground state among collinear orders", "method": {"name": "r²SCAN+rVV10", "program": "dft", "known_error": "On insulators without a U in our tests, it told rightly whether a magnet has a net moment or is an antiferromagnet in 124 of 135, missed measured ordered moments by 0.4 μB on average, and gave an order to 9 of 22 that really have none. Its competing phases and elements may have used any of our builds. Put on one zero, their energies agreed within 0.13 meV per atom in nine of ten, but about one magnetic run in fifty ended in another state."}, "notes": ["The moments are spins alone, and a site's is that within a sphere whose radius is about 0.4 of its atom's shortest bond.", "A label such as N3 counts that element's sites, in the structure's order.", "The values with spin–orbit coupling rest on a further run, with no atom moved and the spins started along c. All the others leave it out.", "r²SCAN binds monovalent Cu in oxides too weakly against divalent Cu and the metal, by about 0.1 eV for each Cu atom in our test against measurement. So it makes Cu₂O unstable against CuO and Cu, though the real one is stable.", "Without a U, the gap in r²SCAN+rVV10 of a compound with moments on an open d shell can be several times too narrow."], "caution": "Some of these results are doubtful; see the notes after them.", "structure": {"cell": {"a": 8.229, "b": 9.976, "c": 10.027, "alpha": 66.08, "beta": 77.47, "gamma": 80.81}, "sites": [["Cu", "2i", 0.0142, 0.3379, 0.0695], ["Au", "2i", 0.2794, 0.4268, 0.5315], ["C", "2i", 0.0398, 0.9617, 0.788], ["C", "2i", 0.1027, 0.0551, 0.2755], ["C", "2i", 0.1332, 0.6138, 0.4922], ["C", "2i", 0.1439, 0.3488, 0.733], ["C", "2i", 0.2576, 0.82, 0.929], ["C", "2i", 0.2539, 0.8085, 0.6961], ["C", "2i", 0.2864, 0.2384, 0.2413], ["C", "2i", 0.3167, 0.1339, 0.0584], ["C", "2i", 0.4196, 0.2359, 0.583], ["C", "2i", 0.4196, 0.5028, 0.3306], ["O", "2i", 0.1556, 0.5001, 0.992], ["N", "2i", 0.0398, 0.7165, 0.4785], ["N", "2i", 0.067, 0.3037, 0.8509], ["N", "2i", 0.1478, 0.8223, 0.8299], ["N", "2i", 0.1954, 0.1816, 0.1658], ["N", "2i", 0.4986, 0.1242, 0.619], ["N", "2i", 0.5086, 0.5414, 0.2179], ["H", "2i", 0.0076, 0.0161, 0.1118], ["H", "2i", 0.0555, 0.078, 0.3752], ["H", "2i", 0.112, 0.0532, 0.7088], ["H", "2i", 0.1822, 0.8294, 0.0289], ["H", "2i", 0.1779, 0.8076, 0.6205], ["H", "2i", 0.1866, 0.9547, 0.3059], ["H", "2i", 0.1963, 0.2786, 0.3166], ["H", "2i", 0.2521, 0.4912, 0.9204], ["H", "2i", 0.2523, 0.0908, 0.0022], ["H", "2i", 0.3383, 0.911, 0.8716], ["H", "2i", 0.3335, 0.7156, 0.9608], ["H", "2i", 0.3333, 0.9005, 0.6397], ["H", "2i", 0.3327, 0.7059, 0.7284], ["H", "2i", 0.3552, 0.3297, 0.159], ["H", "2i", 0.3716, 0.1507, 0.3037], ["H", "2i", 0.3819, 0.2275, 0.9759], ["H", "2i", 0.4061, 0.0479, 0.1171]], "relaxed_in": "r²SCAN+rVV10", "starting_structure": "a measured one from the Crystallography Open Database"}, "values": {"magnetic_order": "antiferromagnetic", "kind_of_order_is_decided_in_this_method": true, "net_moment_μB_per_formula_unit": 0.0, "site_moments_μB": {"Cu": [0.63, -0.63], "N3": [0.07, -0.07], "N4": [0.07, -0.07]}, "with_spin_orbit": {"sizes_of_spin_moments_μB": {"Cu": 0.63}}, "without_it_on_the_same_k_points": {"sizes_of_spin_moments_μB": {"Cu": 0.63}}, "list_of_orders": [{"order": "the ground state's order (spins opposed in all of the Cu–Cu pairs at 2.91 Å, none at 7.48 Å, all at 8.23 Å and none at 8.54 Å)", "energy_meV_per_magnetic_atom": -0.4}, {"order": "spins opposed in all of the Cu–Cu pairs at 2.91 Å, none at 7.48 Å, all at 8.23 Å and all at 8.54 Å", "energy_meV_per_magnetic_atom": -0.4}, {"order": "spins opposed in all of the Cu–Cu pairs at 2.91 Å, all at 7.48 Å, all at 8.23 Å and all at 8.54 Å", "energy_meV_per_magnetic_atom": -0.4}, {"order": "spins opposed in all of the Cu–Cu pairs at 2.91 Å, all at 7.48 Å, all at 8.23 Å and none at 8.54 Å", "energy_meV_per_magnetic_atom": -0.4}, {"order": "parallel spins", "energy_meV_per_magnetic_atom": 0}]}, "ground_state": {"method": "r²SCAN+rVV10", "program": "dft", "energy_above_hull_meV_per_atom": 291}, "notes_on_the_results": {"notes": ["By their coarse meshes of k-points, the list's energies can be several meV off.", "Some of its opposed spins lie within one molecule or ion, so they may only be paired there, with no long-range order.", "Its volume ends 8% smaller than in the measured structure from which it began. The calculation leaves out thermal and zero-point expansion.", "Spins are opposed in all of the Cu–Cu pairs at 2.95 Å. The spins form (1 −1 0) layers 2.0 to 3.7 Å apart, two up and two down.", "This is the lowest state found from 17 collinear starts. The list's distances and energies, per Cu, are from rougher runs with fewer k-points, on the structure relaxed from parallel spins. With the two compared states relaxed and with the full k-points, this state lies 3.7 meV per Cu below parallel spins. The list leaves out further states, from −0.2 up."]}}